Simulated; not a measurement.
{"material": "amorphous Ga₇₅Mg₂₅ oxide", "family": "amorphous oxide semiconductors", "design": {"base": "Ga", "second": "Mg", "second_percent": 25, "third": null, "third_percent": 0, "fourth": null, "fourth_percent": 0}, "nominal_atomic_percent": {"Ga": 31.58, "Mg": 10.53, "O": 57.89}, "method": "One cell of this glass, which learned potentials quenched from the melt and DFT then relaxed. One cell's values scatter about the glass's. Springs kept the hot anions from pairing. So fast a quench leaves more disorder than a real glass has, and the composition may really crystallise or unmix. VASP then calculated the cells in r²SCAN+rVV10 at one k-point, without spin. A cell counts as relaxed if no force is over 0.15 eV/Å. A learned potential proposes how the ions follow a strain or a field, and directions in which it slides are pinned. That can leave one cell's modulus a fifth too high. The moduli are Voigt's averages, an upper bound. Neighbours are counted within 1.32 times the cation's usual distance to its three nearest anions, and their means are over the cations. The mean bond length averages each kind of bond's median. The formation energy is from the elements' crystals and molecules, whose runs had their own cutoff and k-meshes, with no correction. The electrons' responses are plain r²SCAN's. The spectrum is of independent electrons on a finer mesh, with the empty bands raised by HSE06's shift. Tauc's line is fitted where α is 30,000 to 200,000 per cm, and no gap is given where it ends well below the cells' lowest transitions. The index is at 633 nm, from ε∞ in a finite field, with that spectrum's dispersion.", "check_against_measurements": {"summary": "Against measurements on dense films and bulk glasses of oxides and oxynitrides, this method's mean error, and its root-mean-square error in a change, were: density 1% low and 5% (45 cases); Young's modulus 18% low and 21% (29 cases); index 1% high and 3% (34 cases); dielectric constant κ 3% low and 37% (76 cases); Tauc gap 13% low and 23% (31 cases, and 1 with no value). Over amorphous materials of all sorts, they were 1% high and 2% for 50 bond lengths, and 1% high and 13% for 53 coordination numbers. No formation energy or thermal conductivity was compared.", "properties": {"density": {"bar": "met", "least_change_taken_as_resolved": "12%"}, "Young's modulus": {"bar": "missed, with an error in a change of 21% (23% among films), against a bar of 11% and 64% for predicting no change", "least_change_taken_as_resolved": "26%"}, "refractive index": {"bar": "missed, with an error in a change of 4.1% among films, against a bar of 3.5% and 19% for predicting no change", "least_change_taken_as_resolved": "7%"}, "dielectric constant κ": {"bar": "missed, with an error in a change of 37% (45% among films), against a bar of 15% and 90% for predicting no change", "least_change_taken_as_resolved": "57%"}, "mean bond length": {"bar": "missed, with an error in a change of 2.7% among films, against a bar of 2% and 22% for predicting no change", "least_change_taken_as_resolved": "4%"}, "mean coordination number": {"bar": "missed, with an error in a change of 13% (15% among films), against a bar of 10% and 69% for predicting no change", "least_change_taken_as_resolved": "17%"}}}, "atoms_in_the_cell": {"Ga": 32, "Mg": 10, "O": 58}, "density_g_per_cm3": 4.57, "youngs_modulus_gpa": 95.019, "mean_coordination": 4.381, "mean_bond_length_angstrom": 1.91, "formation_energy_ev_per_atom": -2.189, "bulk_modulus_gpa": 93.691, "shear_modulus_gpa": 35.695, "failures": [], "structure_from_the_learned_potential": {"cubic_cell_side_angstrom": 10.755, "positions_angstrom": {"Ga": [[2.881, 7.914, 0.602], [1.034, 0.808, 9.871], [0.845, 5.65, 5.225], [2.896, 10.377, 2.26], [10.577, 3.973, 2.75], [3.572, 2.3, 0.256], [8.77, 6.682, 4.13], [0.979, 9.287, 4.016], [7.261, 4.43, 2.57], [8.002, 10.071, 0.574], [1.608, 10.302, 6.948], [1.563, 5.105, 8.239], [9.451, 2.052, 0.7], [9.566, 6.231, 7.45], [6.167, 2.427, 6.666], [5.531, 9.602, 4.264], [6.043, 1.253, 9.463], [9.887, 4.903, 10.346], [5.859, 6.435, 4.652], [4.815, 10.192, 7.243], [4.16, 6.035, 9.103], [2.243, 4.959, 0.799], [3.498, 1.261, 5.152], [8.846, 0.957, 6.113], [7.668, 8.599, 6.425], [4.315, 3.651, 3.114], [7.854, 6.85, 0.837], [0.152, 1.35, 3.358], [5.741, 0.994, 1.974], [0.742, 2.632, 6.084], [6.66, 5.334, 7.398], [0.161, 9.357, 0.876]], "Mg": [[5.302, 9.079, 10.507], [0.246, 6.8, 1.943], [6.634, 4.159, 10.305], [8.661, 9.814, 3.393], [9.184, 2.932, 8.526], [2.272, 7.589, 6.772], [3.619, 4.725, 5.841], [7.877, 1.782, 3.573], [3.351, 7.017, 3.457], [9.703, 9.379, 8.476]], "O": [[7.423, 1.938, 5.45], [0.376, 4.913, 1.001], [0.18, 2.355, 1.799], [0.648, 6.625, 7.631], [5.883, 5.461, 9.073], [8.578, 10.212, 7.042], [8.758, 3.411, 2.73], [8.996, 6.439, 10.25], [8.732, 0.636, 1.73], [9.825, 6.089, 5.528], [2.702, 4.987, 9.786], [0.751, 10.26, 8.532], [1.533, 4.255, 6.432], [4.52, 5.298, 3.981], [4.729, 1.212, 6.603], [10.017, 2.077, 6.953], [6.709, 5.369, 1.133], [6.455, 6.849, 6.35], [3.503, 2.977, 4.595], [0.556, 5.503, 3.417], [5.432, 10.351, 8.94], [1.569, 0.282, 3.556], [6.699, 10.684, 3.206], [9.488, 9.516, 10.465], [9.036, 6.653, 2.305], [3.956, 1.156, 1.702], [8.392, 4.803, 7.727], [8.153, 8.359, 4.61], [2.41, 6.553, 5.128], [1.933, 1.2, 6.193], [3.285, 5.936, 7.501], [6.505, 0.408, 0.347], [1.035, 7.819, 0.421], [10.083, 1.515, 9.837], [8.572, 3.51, 10.59], [5.266, 2.675, 10.347], [0.828, 9.062, 5.8], [7.323, 5.481, 4.082], [3.212, 9.359, 7.046], [3.272, 3.64, 1.559], [9.443, 0.625, 4.304], [2.455, 1.904, 9.692], [5.522, 4.127, 6.521], [6.051, 2.831, 2.709], [5.144, 7.889, 3.808], [7.115, 2.167, 8.293], [0.018, 4.27, 8.885], [4.056, 10.675, 4.032], [8.705, 7.81, 7.732], [3.931, 9.341, 1.105], [4.047, 7.647, 9.91], [2.292, 8.622, 2.974], [6.06, 9.547, 6.044], [1.382, 10.691, 0.777], [2.941, 6.384, 1.647], [10.36, 9.026, 2.69], [0.325, 2.923, 4.32], [7.02, 8.499, 0.696]]}}, "structure_relaxed_by_dft": {"cubic_cell_side_angstrom": 10.732, "positions_angstrom": {"Ga": [[2.892, 7.914, 0.607], [1.02, 0.806, 9.846], [0.846, 5.664, 5.23], [2.901, 10.363, 2.257], [10.572, 3.975, 2.744], [3.547, 2.317, 0.237], [8.752, 6.648, 4.136], [0.981, 9.245, 4.006], [7.247, 4.412, 2.566], [7.996, 10.064, 0.57], [1.585, 10.27, 6.932], [1.572, 5.09, 8.223], [9.429, 2.063, 0.714], [9.554, 6.203, 7.479], [6.152, 2.427, 6.64], [5.537, 9.58, 4.244], [6.036, 1.263, 9.437], [9.85, 4.899, 10.329], [5.849, 6.414, 4.646], [4.805, 10.175, 7.228], [4.157, 6.026, 9.087], [2.232, 4.977, 0.805], [3.474, 1.256, 5.139], [8.822, 0.951, 6.105], [7.653, 8.574, 6.419], [4.297, 3.642, 3.1], [7.806, 6.838, 0.83], [0.153, 1.344, 3.342], [5.719, 0.99, 1.971], [0.732, 2.635, 6.073], [6.647, 5.325, 7.389], [0.166, 9.329, 0.861]], "Mg": [[5.296, 9.055, 10.469], [0.193, 6.809, 1.941], [6.61, 4.155, 10.295], [8.655, 9.779, 3.383], [9.15, 2.923, 8.513], [2.291, 7.573, 6.772], [3.611, 4.713, 5.825], [7.869, 1.757, 3.551], [3.363, 6.996, 3.443], [9.68, 9.337, 8.456]], "O": [[7.397, 1.923, 5.415], [0.364, 4.926, 1.007], [0.213, 2.355, 1.781], [0.662, 6.627, 7.629], [5.884, 5.462, 9.072], [8.56, 10.181, 7.041], [8.749, 3.38, 2.691], [8.972, 6.449, 10.226], [8.76, 0.611, 1.749], [9.797, 6.07, 5.55], [2.703, 4.966, 9.766], [0.74, 10.217, 8.526], [1.538, 4.252, 6.423], [4.505, 5.287, 3.973], [4.703, 1.22, 6.597], [9.986, 2.082, 6.946], [6.657, 5.361, 1.14], [6.437, 6.848, 6.347], [3.482, 2.976, 4.587], [0.541, 5.531, 3.416], [5.433, 10.326, 8.927], [1.571, 0.273, 3.559], [6.705, 10.66, 3.186], [9.468, 9.484, 10.429], [8.981, 6.608, 2.3], [3.938, 1.171, 1.684], [8.369, 4.772, 7.73], [8.133, 8.336, 4.596], [2.422, 6.553, 5.117], [1.913, 1.194, 6.182], [3.297, 5.922, 7.475], [6.529, 0.46, 0.35], [1.041, 7.778, 0.42], [10.042, 1.512, 9.815], [8.533, 3.509, 10.571], [5.245, 2.691, 10.308], [0.807, 9.018, 5.792], [7.312, 5.432, 4.102], [3.202, 9.339, 7.024], [3.233, 3.631, 1.563], [9.435, 0.605, 4.305], [2.443, 1.902, 9.634], [5.499, 4.129, 6.507], [6.039, 2.822, 2.698], [5.15, 7.868, 3.783], [7.117, 2.162, 8.258], [0.001, 4.275, 8.856], [4.064, 10.663, 4.006], [8.669, 7.776, 7.744], [3.96, 9.339, 1.107], [4.029, 7.659, 9.858], [2.302, 8.592, 2.956], [6.051, 9.534, 6.03], [1.392, 10.666, 0.776], [3.016, 6.371, 1.63], [10.336, 8.96, 2.675], [0.319, 2.927, 4.306], [6.995, 8.5, 0.706]]}}, "run_times": ["melt and quench on the learned potential PET-MAD-S 1.6 (with VASP's single points, to correct its pressure), 6 runs (100 to 102 atoms): 1,532 to 4,631 s each on 16 vCPUs (AMD EPYC, Intel Xeon).", "r²SCAN+rVV10 relaxation in VASP, 6 runs (100 to 102 atoms): 476 to 1,384 s each on 16 vCPUs (AMD EPYC, Intel Xeon).", "r²SCAN response to a field in VASP, 4 runs (100 to 102 atoms): 1,051 to 2,245 s each on 16 vCPUs (AMD EPYC, Intel Xeon).", "r²SCAN+rVV10 force constants in VASP, 4 runs (100 to 102 atoms): 1,199 to 1,836 s each on 16 vCPUs (AMD EPYC, Intel Xeon).", "r²SCAN+rVV10 elastic constants in VASP, 6 runs (100 to 102 atoms): 1,462 to 4,008 s each on 16 vCPUs (AMD EPYC, Intel Xeon).", "HSE06 levels in VASP, 4 runs (100 to 102 atoms): 280 to 324 s each on 16 vCPUs (AMD EPYC, Intel Xeon).", "r²SCAN optical spectrum in VASP, 4 runs (100 to 102 atoms): 1,299 to 2,765 s each on 16 vCPUs (AMD EPYC, Intel Xeon)."]}